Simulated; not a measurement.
{"formula": "Sc", "space_group": "P6_3/mmc", "property": "magnetic moments under pressure", "method": {"name": "r²SCAN, from cells of slightly less and more volume with the shape and atoms relaxed, at 0 K", "program": "dft", "known_error": "In our tests of r²SCAN on three strongly magnetic metals, the net moment's fall with pressure was within 12% of the measured one in two of them, but three times too small in YFe₂, and in 29 crystals whose d ln m/d ln V was 1 or more, another meta-GGA found no magnetic order in half, and typically differed by a factor of two in the rest."}, "notes": ["The remaining notes are on the crystal's structure and ground state.", "r²SCAN can give a metal moments that are too large, or that the real one lacks, and can choose the wrong order."], "values": {"log_moment_slope_with_log_volume": -0.06, "hydrostatic_bulk_modulus_GPa": 57.1}, "measured": ["The measured bulk modulus is 56.6 GPa (quoted by Wikipedia).", "Crystals usually soften as they warm, so a modulus that is measured at room temperature tends to lie below the true one at 0 K.", "Measured: bulk modulus 56.9 GPa.", "Measured: bulk modulus 56.7 GPa (298 K).", "Measured: bulk modulus 54.6 GPa (298 K)."], "structure": {"cell": {"a": 3.287, "c": 5.333}, "sites": [["Sc", "2c", "1/3", "2/3", 0.25]], "relaxed_in": "r²SCAN", "starting_structure": "a measured one from the Crystallography Open Database"}, "ground_state": {"method": "r²SCAN", "program": "dft", "energy_above_hull_meV_per_atom": 0, "magnetic_order": "ferromagnetic"}, "notes_on_the_results": {"notes": ["With 2% less and more volume (steps of 0.02 in ln V), and the shape and atoms relaxed, in the same magnetic order, the pressure changes by +1.18 and −1.10 GPa, which is a bulk modulus of 57.1 GPa. Each 1% of volume changes a by 0.33% and c by 0.35%.", "The integral of the spin density's size, which is 0.69 μB per atom, changes by +0.12% when squeezed and by −0.14% when stretched, so d ln m/d ln V is −0.06. The net moment changes by +0.001 and −0.001 μB per formula unit."]}, "run_times": {"this_property": ["r²SCAN relaxation in a fixed cell, 5 runs (2 atoms, 5,200 k-points, spin-polarised, 1 step): 6 to 11 s each on 16 vCPUs (AMD EPYC), summing to 38 s."]}}